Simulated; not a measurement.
{"formula": "Ac2Au3Al4Sn", "space_group": "P-4m2", "property": "orbital make-up of the electronic states", "method": {"name": "r²SCAN, with Löwdin's projections of the states", "program": "our DFT code", "known_error": "In our tests on 61 crystals, our DFT code and VASP agreed within 0.05 eV on a centre and 1 point on a share nine times in ten, but another choice of orbitals often changes a share by 10 to 60% of itself, and typically moves a centre by 0.1 eV, or by 0.3 for an early metal's d and 0.7 for a metal's p."}, "notes": ["Our DFT code projects the states on free atoms' orbitals, made orthogonal by Löwdin's method, and our own script averages over energy, so counts and shares are approximate.", "A shell's centre is the mean energy of the middle 80% of its filled states, over all its element's atoms, and its marks are the means around their 10% and 90% points. Its count includes its share of the bonds, so a formally empty shell has one too.", "Energies are from the Fermi level, and states are counted down to −12 eV, or −17 for Ac 6d, Al 3p, Sn 5s and Sn 5p. A shell may have gaps between its marks, so its centre is a mean and needn't be a level. Weight in a distant band can pull a mark far out, and the centre too.", "Densities of states are of both spins, and are converged to about 5%, except beside narrow peaks and in dips. Those at the Fermi level are averaged over about 0.1 eV, so beside a steep edge they take in its tail.", "The rest of the states lies in shells that aren't named, such as most elements' outer s, or in no orbital, as between the atoms. Most metals' empty p shells aren't projected on, so their neighbours' counts and shares take in part of that weight.", "The d shell of Ac is wide enough to take in part of the neighbours' states, so its weight in the filled states and at the Fermi level can be too high.", "The f shell of Ac is empty in the free atom, so its count is mixed in from other states, and its weight in the filled states and at the Fermi level depends much on the projection.", "These states are calculated without spin–orbit coupling, which would split Au 5d and Sn 5p."], "structure": {"cell": {"a": 4.552, "c": 10.817}, "sites": [["Ac", "2g", 0, 0.5, 0.2559], ["Au", "1a", 0, 0, 0], ["Au", "2g", 0, 0.5, 0.6226], ["Al", "1c", 0.5, 0.5, 0.5], ["Al", "1d", 0, 0, 0.5], ["Al", "2g", 0, 0.5, 0.8577], ["Sn", "1b", 0.5, 0.5, 0]], "relaxed_in": "r²SCAN", "starting_structure": "a calculated one from the Alexandria database"}, "values": {"filled_shells": {"Ac 6d": {"electrons_per_atom": 2.4, "centre_eV": -2.67, "lower_mark_eV": -7.2, "upper_mark_eV": -0.4}, "Ac 5f": {"electrons_per_atom": 0.4, "centre_eV": -3.23, "lower_mark_eV": -6.9, "upper_mark_eV": -0.5}, "Au 5d": {"electrons_per_atom": 9.5, "centre_eV": -5.38, "lower_mark_eV": -6.3, "upper_mark_eV": -4.2}, "Al 3p": {"electrons_per_atom": 2.2, "centre_eV": -3.29, "lower_mark_eV": -8.5, "upper_mark_eV": -0.6}, "Sn 5s": {"electrons_per_atom": 1.2, "centre_eV": -8.03, "lower_mark_eV": -10.0, "upper_mark_eV": -3.0}, "Sn 5p": {"electrons_per_atom": 2.7, "centre_eV": -3.7, "lower_mark_eV": -7.4, "upper_mark_eV": -1.0}}, "states_at_the_fermi_level_per_eV_per_atom": 0.34, "mean_states_per_eV_per_atom_in_ranges_from_the_fermi_level": {"−1.5 to 0 eV": 0.48, "−0.3 to 0 eV": 0.34, "0 to 0.3 eV": 0.35, "0 to 1.5 eV": 0.27}, "shares_at_the_fermi_level_percent": {"Ac 6d": 34, "Al 3p": 33, "Au 5d": 6, "Sn 5p": 6, "Ac 5f": 5, "Sn 5s": 1, "the rest": 14}, "states_at_the_fermi_level_per_eV_per_atom_of_its_element": {"Ac 6d": 0.59, "Ac 5f": 0.093, "Au 5d": 0.073, "Al 3p": 0.28, "Sn 5s": 0.043, "Sn 5p": 0.19}}, "ground_state": {"method": "r²SCAN", "program": "our DFT code", "energy_above_hull_meV_per_atom": 3, "magnetic_order": "none"}, "notes_on_the_results": {"notes": ["Within 1.5 eV of the Fermi level the density of states, per eV and atom and averaged over about 0.1 eV, is highest (0.61) at −0.80 eV. Within 1.5 eV of the Fermi level it is lowest (0.17) at +0.95 eV."]}, "run_times": {"this_property": ["Our DFT code, r²SCAN single point with density of states (10 atoms, 256 k-points, 1,350-point k-mesh for the density of states): 61 s on 16 vCPUs (Intel Xeon)."]}}